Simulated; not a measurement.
{"formula": "C6H3FeN2O5", "space_group": "C2/c", "property": "relaxed structure and formation energy", "method": {"name": "r²SCAN+rVV10", "program": "dft", "known_error": "On molecular and organic crystals with hydrogen in our tests, none with a Hubbard U, it put 14 formation energies 0.1 eV per atom below their measured enthalpies, and made volumes 5% too small, on average. Its competing phases and elements may have used any of our builds. Put on one zero, their energies agreed within 0.13 meV per atom in nine of ten, but about one magnetic run in fifty ended in another state."}, "notes": ["The hull is built from a list of measured and predicted phases of these elements, in the same method. Most of those were relaxed by a learned potential and then loosely by DFT, which in a few left the potential's cell as it was.", "In our tests the cohesive energies of 22 transition metals missed by 0.4 eV per atom on average, and a compound carries its elements' errors in proportion.", "An organic compound can lie far above the hull and still keep, since its bonds change only over high barriers.", "The groups are judged by their atoms' distances, and leave out bonds to metals.", "A label such as Fe1 counts that element's sites, in the structure's order.", "The formation energy is relative to ferromagnetic bcc Fe, graphite, O₂ molecules, N₂ molecules and H₂ molecules.", "Our list of phases has no other structure of this formula, so none was compared.", "Its gap is called direct or indirect in the zone of the magnetic cell, which is twice as large as the crystal's primitive cell and folds its bands.", "Without a U, the gap in r²SCAN+rVV10 of a compound with moments on an open d shell can be several times too narrow.", "r²SCAN+rVV10 can choose the wrong magnetic order, or give one to a crystal that really has none."], "values": {"formation_energy_eV_per_atom": -0.617, "energy_above_hull_meV_per_atom": 195, "cohesive_energy_eV_per_atom": 5.44, "band_gap_eV": 0.46, "gap_is_direct": true, "least_direct_gap_eV": 0.46, "density_g_per_cm3": 2.33, "volume_Å3_per_atom": 10.03, "magnetic_order": "antiferromagnetic", "kind_of_order_is_decided_in_this_method": true, "net_moment_μB_per_formula_unit": 0.0, "covalent_groups_of_non_metals_per_formula_unit": {"C6H3N2O5": 1}, "dimensions_of_bonding": 3, "is_polar": false, "nearest_neighbours_Å": {"N–H": 1.02, "C–H": 1.1, "C–O": 1.25, "C–N": 1.33, "Fe–O": 1.9}, "neighbours": {"Fe1": "4 O (2 at 1.90 and 2 at 2.08 Å) and 2 N at 2.17 Å [FeO₄N₂ octahedron, angles 78 to 102°]", "Fe2": "6 O (4 at 1.95 and 2 at 2.04 Å) [FeO₆ octahedron, angles 84 to 98°]", "C1 and C5": "1 N at 1.37 Å and 2 C at 1.39 to 1.49 Å", "C2": "2 N at 1.33 and 1.35 Å (110° apart) and 1 C at 1.51 Å", "C3 and C6": "2 O at 1.25 to 1.27 Å (120 to 123° apart) and 1 C at 1.46 to 1.49 Å", "C4": "2 H at 1.10 Å (106° apart), 1 O at 1.37 Å and 1 C at 1.51 Å (O–C–C 111°)", "O1, O2, O3, O4 and O5": "1 C at 1.25 to 1.37 Å and 1 Fe at 1.90 to 2.08 Å (C–O–Fe 115 to 151°)", "N1": "2 C at 1.33 and 1.37 Å (108° apart) and 1 Fe at 2.17 Å", "N2": "1 H at 1.02 Å and 2 C at 1.35 and 1.37 Å (C–N–C 109°)", "H1 and H2": "1 C at 1.10 Å", "H3": "1 N at 1.02 Å, facing 1 O at 1.92 Å (N–H···O 159°)"}, "lowest_mixture_of_other_formulas": [{"formula": "C3H3O3N3", "space_group": "C2/c", "share_of_atoms": 0.412, "formation_energy_eV_per_atom": -0.711, "structure_is_from": "the Materials Project"}, {"formula": "C", "share_of_atoms": 0.206}, {"formula": "Fe2O3", "space_group": "R-3c", "share_of_atoms": 0.147, "formation_energy_eV_per_atom": -1.735, "structure_is_from": "the Materials Project"}, {"formula": "NH4HCO3", "space_group": "Pccn", "share_of_atoms": 0.147, "formation_energy_eV_per_atom": -0.965, "structure_is_from": "the Materials Project"}, {"formula": "CO2", "space_group": "Pa-3", "share_of_atoms": 0.088, "formation_energy_eV_per_atom": -1.384, "structure_is_from": "the Materials Project"}], "energy_above_that_mixture_meV_per_atom": 195}, "structure": {"cell": {"a": 7.868, "b": 9.233, "c": 18.781, "beta": 91.4}, "sites": [["Fe", "4c", 0.25, 0.25, 0], ["Fe", "4e", 0, 0.0241, 0.25], ["C", "8f", 0.0163, 0.2464, 0.8769], ["C", "8f", 0.0266, 0.4786, 0.8966], ["C", "8f", 0.0543, 0.0935, 0.8964], ["C", "8f", 0.0622, 0.3743, 0.4282], ["C", "8f", 0.0933, 0.3112, 0.6726], ["C", "8f", 0.2085, 0.252, 0.7275], ["O", "8f", 0.0185, 0.0092, 0.3537], ["O", "8f", 0.0833, 0.2926, 0.0685], ["O", "8f", 0.1228, 0.0728, 0.9562], ["O", "8f", 0.1803, 0.1684, 0.2436], ["O", "8f", 0.1942, 0.1211, 0.7464], ["N", "8f", 0.0889, 0.3517, 0.9187], ["N", "8f", 0.0836, 0.4571, 0.6584], ["H", "8f", 0.1271, 0.3931, 0.48], ["H", "8f", 0.1563, 0.3198, 0.3948], ["H", "8f", 0.1515, 0.5358, 0.685]], "relaxed_in": "r²SCAN+rVV10", "before_relaxation": {"source": "a measured one from the Crystallography Open Database", "space_group": "C2/c", "cell": {"a": 8.444, "b": 9.314, "c": 18.782, "beta": 95.11}, "sites": [["Fe", "4c", 0.25, 0.25, 0], ["Fe", "4e", 0, 0.0421, 0.25], ["C", "8f", 0.0099, 0.2247, 0.8777], ["C", "8f", 0.0219, 0.4565, 0.8911], ["C", "8f", 0.0562, 0.0759, 0.8996], ["C", "8f", 0.0637, 0.3923, 0.419], ["C", "8f", 0.0981, 0.2838, 0.6733], ["C", "8f", 0.2155, 0.2223, 0.7291], ["O", "8f", 0.0065, 0.0301, 0.3623], ["O", "8f", 0.0726, 0.2826, 0.0804], ["O", "8f", 0.1441, 0.0649, 0.9572], ["O", "8f", 0.1702, 0.2032, 0.2481], ["O", "8f", 0.1934, 0.0983, 0.7518], ["N", "8f", 0.0842, 0.3361, 0.9173], ["N", "8f", 0.0882, 0.4293, 0.6636], ["H", "8f", 0.1128, 0.4013, 0.4675], ["H", "8f", 0.1432, 0.3529, 0.3903], ["H", "8f", 0.1432, 0.4926, 0.6882]]}}, "measured": ["Measured at 298 K: a = 8.444 Å, b = 9.314 Å, c = 18.782 Å and β = 95.11° (Zheng et al., CrystEngComm, 2011; COD 7205330). The relaxed volume is 7.3% smaller. In the measured cell, the relaxed fractional coordinates put the farthest atom 0.41 Å from its measured place. One Fe atom's 4 nearest O in the measured crystal lie at a mean of 2.16 Å, and in the relaxed one the same atoms lie at a mean of 1.99 Å. Either the calculation or the measurement may be at fault, since published coordinates are often much less sure than the cell."], "notes_on_the_results": {"notes": ["DFT reaches this structure both by itself and after a learned potential has taken the relaxation's first steps. No distortion of lower symmetry was looked for, except any that an order of spins or orbitals brings, so the crystal may be unstable against one.", "Its volume ends 7% smaller and its cell's a ends 7% shorter than in the measured structure from which it began.", "An atom of Fe has a shortest bond of 1.90 Å, against 2.07 in the starting structure."]}, "run_times": {"relaxation_and_ground_state": ["The learned potential PET-OMat, first guess at the structure, which DFT may not use (68 atoms): 23 s on 4 vCPUs (AMD EPYC).", "r²SCAN+rVV10 single point, 19 runs: from 10 s (68 atoms, 32 k-points, light settings) to 90 s (136 atoms, 24 k-points, spin-polarised, light settings) on 16 vCPUs (AMD EPYC), summing to 12 min.", "r²SCAN+rVV10 relaxation, 8 runs: from 18 s (68 atoms, 16 k-points, spin-polarised, 2 steps) to 2.8 min (136 atoms, 18 k-points, spin-polarised, 14 steps) on 16 vCPUs (AMD EPYC), summing to 9.1 min.", "r²SCAN+rVV10 single point with band energies, 2 runs (136 atoms, 32 k-points, spin-polarised): 2.0 min (bands at 20 k-points) and 2.5 min (bands at 42 k-points) on 16 vCPUs (AMD EPYC).", "Together these used 7.0 vCPU-hours."]}}